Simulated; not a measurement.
{"formula": "BaCaGe", "space_group": "P4/nmm", "property": "relaxed structure and formation energy", "method": {"name": "r²SCAN", "program": "dft", "known_error": "On alloys and other crystals with few anions or none in our tests, it missed measured formation enthalpies by 0.05 eV per atom and volumes by 1.5% on average. Its competing phases and elements may have used one too. Put on one zero, their energies agreed within 0.13 meV per atom in nine of ten, but about one magnetic run in fifty ended in another state."}, "notes": ["A learned potential took the relaxation's first steps, and DFT finished it. No distortion of lower symmetry was looked for, except any that an order of spins or orbitals brings, so the crystal may be unstable against one.", "The hull is built from a list of measured and predicted phases of these elements, in the same method. Most of those were relaxed by a learned potential and then loosely by DFT, which in a few left the potential's cell as it was.", "The formation energy is relative to bcc Ba, fcc Ca and diamond Ge."], "caution": "Some of these results are doubtful; see the notes after them.", "values": {"formation_energy_eV_per_atom": -0.72, "energy_above_hull_meV_per_atom": 0, "cohesive_energy_eV_per_atom": 3.39, "band_gap_eV": 0.24, "gap_is_direct": true, "least_direct_gap_eV": 0.24, "density_g_per_cm3": 4.06, "volume_Å3_per_atom": 34.05, "magnetic_order": "none", "dimensions_of_bonding": 3, "is_polar": false, "nearest_neighbours_Å": {"Ca–Ge": 3.07, "Ba–Ge": 3.32}, "neighbours": {"Ba": "5 Ge (1 at 3.32 and 4 at 3.77 Å), 4 Ca at 3.84 Å and 4 Ba at 4.19 Å", "Ca": "4 Ge at 3.07 Å, 4 Ca at 3.59 Å and 4 Ba at 3.84 Å", "Ge": "4 Ca at 3.07 Å and 5 Ba (1 at 3.32 and 4 at 3.77 Å)"}, "lowest_mixture_of_other_formulas": [{"formula": "Ba2Ge", "space_group": "Pnma", "share_of_atoms": 0.5, "formation_energy_eV_per_atom": -0.64, "structure_is_from": "the Materials Project"}, {"formula": "Ca2Ge", "space_group": "Pnma", "share_of_atoms": 0.5, "formation_energy_eV_per_atom": -0.723, "structure_is_from": "the Materials Project"}], "energy_above_that_mixture_meV_per_atom": -38}, "structure": {"origin_choice": 2, "cell": {"a": 5.08, "c": 7.917}, "sites": [["Ba", "2c", 0.25, 0.25, 0.3637], ["Ca", "2a", 0.75, 0.25, 0], ["Ge", "2c", 0.25, 0.25, 0.7824]], "relaxed_in": "r²SCAN", "before_relaxation": {"source": "a calculated one from the Alexandria database", "space_group": "P4/nmm", "origin_choice": 2, "cell": {"a": 5.087, "c": 8.015}, "sites": [["Ba", "2c", 0.25, 0.25, 0.3637], ["Ca", "2a", 0.75, 0.25, 0], ["Ge", "2c", 0.25, 0.25, 0.7805]]}}, "notes_on_the_results": {"notes": ["With a gap as narrow as this crystal's, r²SCAN can put the wrong valley lowest, as it does in Ge.", "Another structure of this formula, one from the Materials Project in space group Pnma, lies 2 meV per atom above the crystal, which counts as a tie, and its volume is about 2% smaller.", "The relaxed crystal is itself among the listed phases, one built by analogy with a form of BaMgGe.", "No moments survive from a start with parallel spins.", "The band gap is direct, at Γ.", "In r²SCAN, a gap as narrow as this crystal's is often half the real one, or less."]}, "run_times": {"relaxation_and_ground_state": ["The learned potential PET-MAD, first guess at the structure, which DFT may not use (6 atoms): 11 s on 4 vCPUs (AMD EPYC).", "r²SCAN single point, 4 runs (6 atoms): from 6 s (64 k-points, light settings) to 9 s (192 k-points) on 4 vCPUs (AMD EPYC), summing to 31 s.", "r²SCAN relaxation (6 atoms, 96 k-points, 4 steps): 10 s on 4 vCPUs (AMD EPYC).", "r²SCAN single point with band energies, 2 runs (6 atoms, 108 k-points): 6 s (bands at 3 k-points) and 14 s (bands at 72 k-points) on 4 vCPUs (AMD EPYC).", "Together these used 4.8 vCPU-minutes."]}}